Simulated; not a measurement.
{"formula": "Li2VBr2Cl2", "space_group": "Cmmm", "property": "effective masses", "method": {"name": "r²SCAN+U without spin–orbit coupling or phonons, as the bare bands' conductivity masses, averaged over each edge's carriers at 300 K", "program": "The DFT code and BoltzTraP2 26.3.1"}, "notes": ["A carrier's mass is the harmonic mean over directions.", "The distance to the next band is the least at one k-point, among the states within 0.1 eV of the edge.", "The masses are averaged over magnetic domains.", "The moments are held in their order, which a real crystal may have lost at 300 K. Another order, even of nearly the same energy, can halve or double a heavy mass.", "These masses can depend strongly on the U, and with the same U two codes differed by a quarter in one of our tests. Real carriers in such a crystal may hop as small polarons, which are left out.", "The remaining notes are on the crystal's structure and ground state.", "In our tests on five chlorides and bromides, the gap in r²SCAN with a U was up to 1.5 eV too narrow.", "r²SCAN+U can choose the wrong magnetic order, or give one to a crystal that really has none."], "caution": "Some of these results are doubtful; see the notes after them.", "values": {"electron_mass_mₑ": 4.0, "electron_masses_by_direction_mₑ": {"along c": 1.6, "along b": 14, "along a": 20}, "electron_density_of_states_mass_mₑ": 8.7, "effective_density_of_conduction_states_at_300_K_per_cm3": 6.5e+20, "distance_to_the_next_conduction_band_of_its_spin_eV": 0.13, "hole_mass_mₑ": 9.7, "hole_masses_by_direction_mₑ": {"along c": 4.0, "along a": 31, "along b": 42}, "hole_density_of_states_mass_mₑ": 20, "effective_density_of_valence_states_at_300_K_per_cm3": 2.2e+21, "distance_to_the_next_valence_band_of_its_spin_eV": 0.0}, "structure": {"cell": {"a": 7.399, "b": 10.869, "c": 3.703}, "sites": [["Li", "4e", 0.25, 0.25, 0], ["V", "2c", 0.5, 0, 0.5], ["Br", "4g", 0.2468, 0, 0], ["Cl", "4j", 0, 0.2688, 0.5]], "relaxed_in": "r²SCAN+U (U = 1 eV on V)", "starting_structure": "a calculated one, made by putting other elements into a structure from the Materials Project or the Crystallography Open Database and relaxing it with the learned potential PET-OMat"}, "ground_state": {"method": "r²SCAN+U", "program": "dft", "energy_above_hull_meV_per_atom": 10, "magnetic_order": "antiferromagnetic"}, "notes_on_the_results": {"notes": ["The magnetic cell is twice as large as the crystal's primitive cell. That folds the bands, so the next band can be the same one, brought from another wavevector.", "The remaining notes are on the crystal's structure and ground state.", "The crystal's relaxation began in space group C2/m with 7 atoms in the primitive cell, and ended within 0.03 Å of the higher symmetry of space group Cmmm."], "on_the_method": {"known_error": "We have no test on magnets or on bands as narrow as its electrons' and holes', whose masses depend strongly on the functional and the U, and whose real carriers often hop as small polarons."}}, "run_times": {"this_property": ["r²SCAN+U single point with band energies, 6 runs (14 atoms, 128 k-points, spin-polarised): from 12 s (bands at 2 k-points) to 55 s (bands at 320 k-points) on 16 vCPUs, summing to 3.2 min.", "BoltzTraP2, band interpolation and Boltzmann transport (14 atoms, 10 bands, 464 irreducible k-points): 8 s on 4 vCPUs (AMD EPYC).", "Together these used 51 vCPU-minutes."]}}